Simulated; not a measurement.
{"reaction": "[CeF₂(H₂O)₆]²⁺ + F⁻ ⇌ [CeF₃(H₂O)₅]⁺ + H₂O", "what": "Binding of F⁻, to give Ce(IV) with 3 × fluoride, at a net charge of +1", "ligand": {"name": "fluoride", "as_a_neutral_molecule": "HF", "SMILES_without_its_movable_protons,_and_with_its_donors_numbered": "[F-:1]"}, "about": "An equilibrium in water at 25 °C and infinite dilution, of the sort that decides what wet etches, cleans and polishes dissolve and keep in solution. A complex here has one central atom, and is given in its lowest form found, with whatever number of bound waters that has. Ions and ligands are crossed to fill series, so many of these species would really precipitate, polymerise or react further, or form too slowly to be seen, and none of that is considered.", "series": ["Binding of F⁻, to give M(IV) with 3 × fluoride, at a net charge of +1", "Binding of L, with a charge of −1, to give Ce(IV) with 3 × L, at a net charge of +1", "Binding of F⁻, to give Ce(IV) with n × fluoride, at a net charge of +4 − n"], "method": {"solvent": "There are two models of the water, both inside a continuum. The fuller one gives each solute 12 explicit outer waters, beyond any that are bound to its centre. The other has no outer waters. The continuum has no hydrogen bonds, and hydrates small or highly charged ions too weakly, so without outer waters a reaction that neutralises charge is often too favourable by many powers of ten.", "structures": "The learned potential OrbMol-v2, with a cheap continuum and corrections from DFT, searched the number of bound waters, the donors, the protons' places, the shape and the conformation. The lowest forms were then relaxed in B3LYP-D4 by PySCF, in C-PCM water with SMD's radii, with def2-SVP on H to F, def2-TZVP on heavier atoms (less the main groups' f functions), and diffuse functions on N, chalcogens and halogens. They were ranked by their free energy in ωB97M-V, the main method, less 8 kJ/mol for each bound water, which is our estimate of its gain from outer waters. The lowest was given outer waters, as were any close second and any likely form with one or two more bound waters, which may last only among outer ones. The lowest of those was then taken, by that method and the potential's vibrations, or by DFT's own where those were in doubt. It's used in every method. The model with no outer waters uses the form from which that cluster was begun, which needn't be its own lowest. Except under its clusters, a species is described below as it is with no outer waters.", "outer_waters": "The learned potential searched about 250 arrangements of the outer waters on that form, and B3LYP-D4 relaxed the whole of the likeliest cluster in which the solute keeps its protons and ligands. Its vibrations are from one-sided differences of DFT's forces, less the potential's estimate of their anharmonic error. A solute X has the chemical potential of X(H₂O)₁₂, less that of (H₂O)₁₂ at a twelfth of the liquid's concentration. One minimum so stands for the liquid's many arrangements. Bound waters may come off as it relaxes, which leaves more than 12 outer ones, and those further ones are subtracted at water's own chemical potential. The solute's conformation isn't searched again among the waters, so it may keep an inner hydrogen bond that they would really open. A free ligand, or an ion with only water's ligands, usually has the mean of two or three independent searches. Any CCSD(T) value with outer waters is ωB97M-V's, plus what CCSD(T) changes in the reaction without them, in which each proton is for this counted as H₃O⁺ less H₂O. There is none if a species has another form among the waters.", "free_energies": "All methods share the terms for nuclear motion: a rigid rotor with B3LYP-D4's unscaled harmonic vibrations, from differences of its forces, with Grimme's free-rotor entropy for modes under about 100 cm⁻¹. Small imaginary wavenumbers, which waters' nearly free turns often give, count as real. The terms include the spin's multiplicity and the symmetry number, which for a complex and its clusters is that of its donors on the nearest ideal polyhedron, halved if it's chiral and its ligand isn't. A linear complex has the whole molecule's, if that is larger. Other forms, conformers and orbital degeneracy aren't counted. Solutes are at 1 mol/L, and water is the pure liquid.", "stand_ins": "So it searched again, with a closed-shell element standing in for the centre, for the forms and outer waters of [CeF₂(H₂O)₇]²⁺, and for the forms and outer waters of [CeF₃(H₂O)₅]⁺. DFT relaxed both results with the real element, and the second was taken if it was clearly lower or a new form.", "energies": "Final energies are single points by PySCF, in the def2-TZVPD basis with density fitting, in SMD's continuum of water at 25 °C, with SMD18's radii for Br and I and at least 2 Å for each metal. Elements past Kr have def2's scalar-relativistic core potentials, and there is no other relativity, no spin–orbit coupling and no counterpoise correction. The second continuum is C-PCM, with 1.2 times the van der Waals radii (1.32 Å for H, and at least 2.4 Å for metals) and no surface tensions. The values in a vacuum are on the same structures. There most ions with two or more negative charges don't bind their last electrons, which only the basis holds in. Ce has def2-TZVP, with no diffuse functions.", "water": "With outer waters, a water molecule's chemical potential is the step from (H₂O)₁₂ to (H₂O)₁₃, by the means of about 16 searches of each. Without them, it's that of one molecule in the continuum, at 55.34 mol/L.", "properties": "Charges, spins and Wiberg's bond orders are of ωB97M-V's orbitals in SMD, in intrinsic atomic orbitals that are built on the free atoms' Hartree–Fock orbitals. The frontier levels are that calculation's too, where the lowest empty one is often a diffuse state, and the dipole is about the centre of mass.", "tests": "Of 464 species that were searched again with twice the starts, 13 came out over 14 kJ/mol lower with outer waters, which is 2.5 powers of ten in a constant, and 13 as much higher. The largest fall was 25 kJ/mol. Of 925 searches of outer waters on ions that had several, 1 ended over 25 kJ/mol above their middle one, or the lower of two. Such a stray is left out, but wouldn't be noticed in a complex with a ligand, which nearly always has only one. In 189 reactions with no outer waters, ωB97M-V/def2-QZVPPD was 2.9 kJ/mol from the main method on average (4.2% of their free energies' mean size). In 189 reactions with no outer waters, ωB97M-V by Psi4 was 0.9 kJ/mol from the main method on average (1.3% of their free energies' mean size).", "runs": "The runs below include those on rival forms, whose warnings needn't apply to the forms that are used."}, "results": [{"model": "with 12 outer waters", "equation": "[CeF₂(H₂O)₆]²⁺ + F⁻ ⇌ [CeF₃(H₂O)₅]⁺ + H₂O", "known_error": "Against 553 binding constants that were measured, or follow from measured constants, ωB97M-V's values with 12 outer waters were 2.5 powers of ten off on average (50% of their mean size), with a mean error of +1.8. The other methods' average misses were: PBE0-D3(BJ) 3.3, r²SCAN-D4 2.9, CCSD(T) 2.5 (on 131). Between like-charged cases that differ only in the ion or the ligand, the 2741 changes were off by 67% of their measured mean size, and 92% of the 1754 of a power of ten or more had the right sign. Within one oxidation state, the 2708 changes were off by 67% of their measured mean size, and 92% of the 1736 of a power of ten or more had the right sign. The check of ωB97M-V, whose marks were 2 powers of ten, 50% and 85%, was missed. For the 270 with a ligand that we class, like this one, as binding by one donor, the mean error was +0.3, with a standard deviation of 1.9. For the 137 with this case's charges, the mean error was +1.3, with a standard deviation of 2.0. For the 44 with this ligand, the mean error was +0.1, with a standard deviation of 1.5. Too few have this ion to give an error for those.", "scatter": "Independent searches of one solute's outer waters scatter by about 6 kJ/mol, which here is a standard deviation of about 1.5 in the value.", "log₁₀ K of binding": {"ωB97M-V": 5.8, "PBE0-D3(BJ)": 5.6, "r²SCAN-D4": 5.7}, "agreement": "The 3 methods agree in sign, and span 0.2, or 3% of ωB97M-V's value. They share the structures and the model of the water, whose errors aren't in that spread."}, {"model": "with no outer waters", "equation": "[CeF₂(H₂O)₇]²⁺ + F⁻ ⇌ [CeF₃(H₂O)₅]⁺ + 2 H₂O", "known_error": "Against 553 binding constants that were measured, or follow from measured constants, ωB97M-V's values with no outer waters were 9.3 powers of ten off on average (185% of their mean size), with a mean error of +9.3. The other methods' average misses were: PBE0-D3(BJ) 10.0, r²SCAN-D4 10.1, LC-ωPBE-D3(BJ) 10.4, CCSD(T) 9.1 (on 188). Between like-charged cases that differ only in the ion or the ligand, the 2741 changes were off by 121% of their measured mean size, and 93% of the 1754 of a power of ten or more had the right sign. Within one oxidation state, the 2708 changes were off by 120% of their measured mean size, and 93% of the 1736 of a power of ten or more had the right sign. The check of ωB97M-V, whose marks were 2 powers of ten, 50% and 85%, was missed. For the 270 with a ligand that we class, like this one, as binding by one donor, the mean error was +6.9, with a standard deviation of 5.1. For the 137 with this case's charges, the mean error was +7.7, with a standard deviation of 4.2. For the 44 with this ligand, the mean error was +14.4, with a standard deviation of 3.7. Too few have this ion to give an error for those.", "log₁₀ K of binding": {"ωB97M-V": 25.1, "PBE0-D3(BJ)": 26.2, "r²SCAN-D4": 26.0, "LC-ωPBE-D3(BJ)": 26.1}, "agreement": "The 4 methods agree in sign, and span 1.1, or 4% of ωB97M-V's value. They share the structures and the model of the water, whose errors aren't in that spread.", "in_another_continuum": {"ωB97M-V in C-PCM": 29.4}}], "free_energy's_parts_kJ_per_mol": {"ωB97M-V energy in a vacuum": -1017.6, "ωB97M-V SMD solvation": 916.1, "B3LYP-D4 nuclear motion, with spin and symmetry": -41.9, "total with no outer waters": -143.4, "ωB97M-V change to the model with outer waters": 110.3, "total with 12 outer waters": -33.1}, "species": [{"species": "[CeF₂(H₂O)₇]²⁺", "spin": "singlet", "coordination_number": 9, "shape": "tricapped trigonal prismatic", "bonds_to_the_centre": [{"donor": "F", "B3LYP-D4_lengths_Å": [2.08, 2.085], "ωB97M-V_bond_orders": [1.01, 1.0]}, {"donor": "H₂O", "B3LYP-D4_lengths_Å": [2.512, 2.532, 2.537, 2.555, 2.576, 2.595, 2.601], "ωB97M-V_bond_orders": [0.37, 0.35, 0.35, 0.34, 0.32, 0.3, 0.31]}], "ωB97M-V_charges_e": {"Ce": 1.45, "F, on average": -0.4, "H₂O, on average": 0.19}, "most_positive_proton": {"on": "O", "ωB97M-V_charge_e": 0.433, "B3LYP-D4_bond_length_Å": 0.972}, "ωB97M-V_levels_eV": {"highest filled": -12.269, "lowest empty": -2.339}, "ωB97M-V_dipole_D": 21.18, "ωB97M-V_SMD_solvation_energy_kJ_per_mol": -1040.8, "B3LYP-D4_zero_point_energy_kJ_per_mol": 455.7, "symmetry_number": 1, "searched": {"relaxations by the learned potential": 396, "constitutions ranked by DFT": 27, "forms that DFT began to relax": 15}, "other_forms": [{"form": "[CeF₂(H₂O)₆]²⁺", "spin": "singlet", "shape": "dodecahedral", "donors": {"F": 2, "H₂O": 6}, "free_energy_above_it_with_no_outer_waters_kJ_per_mol": {"ωB97M-V": -20.6, "PBE0-D3(BJ)": -25.8, "r²SCAN-D4": -17.5, "LC-ωPBE-D3(BJ)": -28.4}}], "its_clusters_with_outer_waters": [{"its_form_in_this_cluster": {"form": "[CeF₂(H₂O)₆]²⁺", "spin": "singlet", "shape": "square antiprismatic", "donors": {"F": 2, "H₂O": 6}}, "hydrogen_bonds_given_to_the_outer_waters": 12, "hydrogen_bonds_taken_from_them": 4, "ωB97M-V_charge_on_them_e": 0.66, "B3LYP-D4_bonds_to_the_centre_Å": {"F": [2.093, 2.096], "H₂O": [2.471, 2.472, 2.487, 2.489, 2.542, 2.543]}, "ωB97M-V_chemical_potential_less_that_with_no_outer_waters_kJ_per_mol": -28.2}]}, {"species": "F⁻", "spin": "singlet", "ωB97M-V_most_negative_donor's_charge_e": -1.0, "ωB97M-V_levels_eV": {"highest filled": -10.196, "lowest empty": 3.901}, "ωB97M-V_dipole_D": 0.0, "ωB97M-V_SMD_solvation_energy_kJ_per_mol": -358.7, "B3LYP-D4_zero_point_energy_kJ_per_mol": 0.0, "symmetry_number": 1, "its_clusters_with_outer_waters": [{"hydrogen_bonds_given_to_the_outer_waters": 0, "hydrogen_bonds_taken_from_them": 5, "ωB97M-V_charge_on_them_e": -0.36, "ωB97M-V_chemical_potential_less_that_with_no_outer_waters_kJ_per_mol": -73.5}, {"hydrogen_bonds_given_to_the_outer_waters": 0, "hydrogen_bonds_taken_from_them": 4, "ωB97M-V_charge_on_them_e": -0.35, "ωB97M-V_chemical_potential_less_that_with_no_outer_waters_kJ_per_mol": -68.4}, {"hydrogen_bonds_given_to_the_outer_waters": 0, "hydrogen_bonds_taken_from_them": 4, "ωB97M-V_charge_on_them_e": -0.33, "ωB97M-V_chemical_potential_less_that_with_no_outer_waters_kJ_per_mol": -70.5}]}, {"species": "[CeF₃(H₂O)₅]⁺", "spin": "singlet", "coordination_number": 8, "shape": "dodecahedral", "bonds_to_the_centre": [{"donor": "F", "B3LYP-D4_lengths_Å": [2.102, 2.109, 2.11], "ωB97M-V_bond_orders": [0.94, 0.94, 0.93]}, {"donor": "H₂O", "B3LYP-D4_lengths_Å": [2.541, 2.543, 2.569, 2.57, 2.573], "ωB97M-V_bond_orders": [0.33, 0.33, 0.32, 0.31, 0.31]}], "ωB97M-V_charges_e": {"Ce": 1.42, "F, on average": -0.45, "H₂O, on average": 0.18}, "most_positive_proton": {"on": "O", "ωB97M-V_charge_e": 0.432, "B3LYP-D4_bond_length_Å": 0.971}, "ωB97M-V_levels_eV": {"highest filled": -12.138, "lowest empty": -1.77}, "ωB97M-V_dipole_D": 11.75, "ωB97M-V_SMD_solvation_energy_kJ_per_mol": -421.8, "B3LYP-D4_zero_point_energy_kJ_per_mol": 326.0, "symmetry_number": 1, "searched": {"relaxations by the learned potential": 528, "constitutions ranked by DFT": 27, "forms that DFT began to relax": 19}, "other_forms": [{"form": "[CeF₃(H₂O)₆]⁺", "spin": "singlet", "shape": "tricapped trigonal prismatic", "donors": {"F": 3, "H₂O": 6}, "free_energy_above_it_with_no_outer_waters_kJ_per_mol": {"ωB97M-V": 16.5, "PBE0-D3(BJ)": 22.6, "r²SCAN-D4": 13.1, "LC-ωPBE-D3(BJ)": 24.7}}, {"form": "[CeF₃(H₂O)₄]⁺", "spin": "singlet", "shape": "pentagonal bipyramidal", "donors": {"F": 3, "H₂O": 4}, "free_energy_above_it_with_no_outer_waters_kJ_per_mol": {"ωB97M-V": 1.9, "PBE0-D3(BJ)": -4.0, "r²SCAN-D4": 3.9, "LC-ωPBE-D3(BJ)": -7.8}}], "B3LYP-D4_harmonic_wavenumbers_cm⁻¹": "52i 51 66 77 83 90 103 108 112 126 133 135 137 150 160 162 187 210 216 222 236 246 259 287 307 358 373 394 423 430 456 465 470 474 486 547 1553 1566 1570 1570 1573 3741 3747 3750 3753 3754 3823 3824 3829 3833 3834", "B3LYP-D4_atoms_Å": "Ce 0.000 0.000 0.000; F -0.068 -1.213 -1.724; F 0.239 -0.059 2.095; F 1.679 1.203 -0.390; O -0.864 2.216 0.981; O -0.711 1.564 -1.911; O -0.907 -2.272 0.787; O 2.023 -1.529 0.194; O -2.535 -0.098 -0.140; H 1.778 -2.445 0.409; H -1.199 2.150 1.890; H -0.892 -2.989 0.134; H -2.985 0.718 0.135; H -1.625 1.425 -2.210; H -0.646 2.513 -1.719; H -0.498 -2.639 1.587; H -2.903 -0.804 0.416; H -1.557 2.675 0.480; H 2.671 -1.273 0.870", "forms_compared_with_outer_waters": {"about": "Each is from its own search, and as DFT left it. Their free energies are by ωB97M-V and the learned potential's vibrations, and are unsure by about 10 kJ/mol. ", "forms": [{"form": "[CeF₃(H₂O)₅]⁺", "spin": "singlet", "shape": "dodecahedral", "donors": {"F": 3, "H₂O": 5}, "free_energy_kJ_per_mol": 0}, {"form": "[CeF₃(H₂O)₆]⁺", "spin": "singlet", "shape": "tricapped trigonal prismatic", "donors": {"F": 3, "H₂O": 6}, "free_energy_kJ_per_mol": 26}]}, "its_clusters_with_outer_waters": [{"hydrogen_bonds_given_to_the_outer_waters": 10, "hydrogen_bonds_taken_from_them": 4, "ωB97M-V_charge_on_them_e": 0.45, "B3LYP-D4_bonds_to_the_centre_Å": {"F": [2.102, 2.153, 2.154], "H₂O": [2.5, 2.534, 2.536, 2.542, 2.6]}, "ωB97M-V_chemical_potential_less_that_with_no_outer_waters_kJ_per_mol": -6.8}], "the_first_cluster's_B3LYP-D4_atoms_Å": "Ce 0.000 0.000 0.000; F 0.322 -0.733 -1.999; F -0.162 -0.602 2.062; F 1.984 0.694 0.020; O -0.122 2.058 1.414; O -0.121 1.927 -1.654; O -1.597 -2.051 -0.038; O 1.342 -2.129 0.312; O -2.411 0.749 -0.218; H 1.334 -2.721 -0.483; H -0.841 2.064 2.091; H -1.594 -2.433 -0.954; H -2.667 1.656 0.094; H -0.823 1.712 -2.301; H -0.387 2.788 -1.243; H -1.231 -2.751 0.562; H -3.069 0.137 0.192; H -0.255 2.885 0.891; H 0.883 -2.665 0.995; O -2.268 2.125 3.159; H -2.476 1.174 3.337; H -2.197 2.557 4.023; O 1.170 -3.918 -1.772; H 0.270 -3.811 -2.137; H 1.196 -4.824 -1.428; O -2.538 -0.613 3.317; H -3.173 -0.816 2.594; H -1.663 -0.626 2.866; O -2.509 0.929 -2.961; H -2.615 0.837 -1.984; H -3.104 1.651 -3.215; O -1.803 -3.216 4.074; H -2.177 -2.318 3.912; H -2.572 -3.791 4.204; O -3.194 3.145 0.805; H -3.011 2.885 1.740; H -4.141 3.346 0.756; O -1.307 -2.767 -2.640; H -0.703 -1.994 -2.638; H -2.096 -2.454 -3.147; O -0.450 -3.732 1.758; H -0.431 -4.688 1.603; H -0.929 -3.601 2.616; O -0.838 4.099 -0.236; H -1.771 4.027 0.059; H -0.597 5.054 -0.280; O -3.374 -1.514 -3.953; H -4.256 -1.685 -3.589; H -3.130 -0.615 -3.622; O -3.925 -1.173 0.975; H -4.777 -1.527 0.677; H -3.220 -1.735 0.570; O -0.033 6.718 -0.393; H -0.295 7.262 0.367; H -0.392 7.188 -1.162"}], "run_times": ["a search by a learned potential (OrbMol-v2, with a cheap continuum), with single points by B3LYP-D4 in C-PCM water in PySCF, 3 runs (3 to 27 atoms): 18 to 457 s each on 8 vCPUs (AMD EPYC).", "relaxation of the likeliest forms by B3LYP-D4 in C-PCM water, in PySCF, 6 runs (10 to 24 atoms): 88 to 1,763 s each on 8 vCPUs (AMD EPYC, Intel Xeon).", "a search by a learned potential (OrbMol-v2, with a cheap continuum), with single points and forces by B3LYP-D4 in C-PCM water in PySCF, 2 runs (22 to 27 atoms): 392 to 683 s each on 8 vCPUs (AMD EPYC, Intel Xeon).", "relaxation of the likeliest forms by B3LYP-D4 in C-PCM water, in PySCF (27 atoms): 1,035 s on 16 vCPUs (AMD EPYC).", "a search by a learned potential (OrbMol-v2, with a cheap continuum and a closed-shell stand-in for the centre), with single points and forces by B3LYP-D4 in C-PCM water in PySCF, 2 runs (22 to 27 atoms): 679 to 794 s each on 8 vCPUs (AMD EPYC).", "relaxation of the likeliest forms by B3LYP-D4 in C-PCM water, in PySCF (3 atoms): 17 s on 4 vCPUs (AMD EPYC).", "vibrations by B3LYP-D4 in C-PCM water, in PySCF (3 atoms): 5 s on 4 vCPUs (AMD EPYC).", "def2-TZVPD single points in PySCF, in four functionals in SMD water, and in ωB97M-V also in C-PCM and a vacuum, 12 runs (1 to 24 atoms): 8 to 1,325 s each on 4 vCPUs (AMD EPYC, Intel Xeon).", "def2-TZVPD single points in PySCF, in four functionals in SMD water, and in ωB97M-V also in C-PCM and a vacuum (27 atoms): 799 s on 8 vCPUs (Intel Xeon).", "vibrations by B3LYP-D4 in C-PCM water, in PySCF, 6 runs (16 to 24 atoms): 393 to 1,064 s each on 16 vCPUs (AMD EPYC).", "a search of outer waters by a learned potential (OrbMol-v2, with a cheap continuum), 7 runs (37 to 60 atoms): 409 to 1,656 s each on 32 vCPUs (AMD EPYC, Intel Xeon).", "relaxation with outer waters by B3LYP-D4 in C-PCM water, in PySCF, 7 runs (37 to 57 atoms): 219 to 2,446 s each on 16 vCPUs (AMD EPYC, Intel Xeon).", "a search of outer waters by a learned potential (OrbMol-v2, with a cheap continuum), with a closed-shell stand-in for the centre, 4 runs (55 to 60 atoms): 846 to 2,700 s each on 32 vCPUs (AMD EPYC, Intel Xeon).", "def2-TZVPD single points in PySCF, in three functionals in SMD water, 4 runs (55 to 60 atoms): 1,095 to 1,614 s each on 32 vCPUs (AMD EPYC, Intel Xeon).", "relaxation with outer waters by B3LYP-D4 in C-PCM water, in PySCF, 4 runs (58 to 60 atoms): 1,010 to 2,762 s each on 32 vCPUs (AMD EPYC, Intel Xeon).", "vibrations with outer waters by B3LYP-D4 in C-PCM water, in PySCF, 12 runs (37 to 60 atoms): 590 to 8,672 s each on 32 vCPUs (AMD EPYC, Intel Xeon).", "single point by B3LYP-D4 in C-PCM water, in PySCF (1 atoms): 10 s on 4 vCPUs (AMD EPYC).", "def2-TZVPD single points in PySCF, in three functionals in SMD water, 3 runs (37 atoms): 510 to 528 s each on 8 vCPUs (AMD EPYC)."]}